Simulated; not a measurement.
{"formula": "RhAs3", "space_group": "Im-3", "property": "the elastic constants, and the bulk, shear and Young's moduli", "method": {"name": "small strains, starting from the crystal as relaxed in AM05", "program": "VASP 6.6.1", "run_in": "AM05", "as_run": ["VASP strained the relaxed crystal, in AM05."], "in_general": "The cell is strained slightly along each independent direction, its atoms are relaxed, and the elastic constants are read from the stresses, in the ground state's own method and magnetic order. The moduli are Hill's means for a dense polycrystal at 0 K. They say how a perfect crystal gives at first, and nothing of when it yields or breaks. Our DFT code, VASP or ABINIT gives the forces and stresses, and our own scripts fit the constants to them. Outside our DFT code they also relax the atoms, and they correct VASP's stress for its cutoff."}, "notes": ["VASP strained the relaxed crystal, in AM05."], "values": {"bulk_modulus_in_GPa": 131, "shear_modulus_in_GPa": 79, "Young's_modulus_in_GPa": 197}, "structure": {"cell": {"a": 8.446}, "sites": [["Rh", "8c", 0.25, 0.25, 0.25], ["As", "24g", 0, 0.147, 0.3484]], "relaxed_in": "AM05", "starting_structure": "a measured one from the Crystallography Open Database"}, "notes_on_the_results": {"notes": ["Elastic constants in GPa (atoms relaxed under strains of about 2%): C₁₁ = 245, C₁₂ = 73.7, C₄₄ = 74.8.", "A polycrystal, by Hill's mean: bulk modulus 131 GPa, shear modulus 79.0 GPa, Young's modulus 197 GPa, Poisson's ratio 0.25."]}, "run_times": {"this_calculation": ["The learned potential PET-OMat, finite-difference Hessian to precondition DFT's relaxation, 2 runs (16 atoms): 10 s each on 4 vCPUs (AMD EPYC).", "VASP, AM05 relaxation in a fixed cell for the elastic constants, 2 runs (16 atoms, 8×8×8 k-mesh, 3 steps): 24 to 33 min each on 32 vCPUs.", "Together these used 31 vCPU-hours."]}}